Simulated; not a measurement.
{"formula": "BaSnSiSe4", "space_group": "P2_1/m", "property": "orbital make-up of the electronic states", "method": {"name": "r²SCAN+rVV10, with Löwdin's projections of the states", "program": "our DFT code", "known_error": "In our tests on 61 crystals, our DFT code and VASP agreed within 0.05 eV on a centre and 1 point on a share nine times in ten, but another choice of orbitals often changes a share by 10 to 60% of itself, and typically moves a centre by 0.1 eV, or by 0.3 for an early metal's d and 0.7 for a metal's p."}, "notes": ["Our DFT code projects the states on free atoms' orbitals, made orthogonal by Löwdin's method, and our own script averages over energy, so counts and shares are approximate.", "A shell's centre is the mean energy of the middle 80% of its filled states, over all its element's atoms, and its marks are the means around their 10% and 90% points. Its count includes its share of the bonds, so a formally empty shell has one too.", "Energies are from the valence-band top, and states are counted down to −17 eV. A shell may have gaps between its marks, so its centre is a mean and needn't be a level. Weight in a distant band can pull a mark far out, and the centre too.", "The shares of the highest filled and the lowest empty state are means over any states that are degenerate with them. Those within 0.3 eV can differ, since a flatter band nearby can outweigh that state.", "The rest of the states lies in shells that aren't named, such as most elements' outer s, or in no orbital, as between the atoms. Most metals' empty p shells aren't projected on, so their neighbours' counts and shares take in part of that weight.", "The empty d shell of Ba is projected on for the shares, and not for the counts.", "The d shell of Ba is wide enough to take in part of the neighbours' states, so its weight in the filled states can be too high.", "These states are calculated without spin–orbit coupling, which would split Ba 5p, Se 4p and Sn 5p.", "The remaining notes are on the crystal's structure and ground state.", "The gap in r²SCAN+rVV10 is typically 20 to 30% too narrow, by our tests."], "values": {"filled_shells": {"Ba 5p": {"electrons_per_atom": 6.0, "centre_eV": -12.81, "lower_mark_eV": -13.5, "upper_mark_eV": -12.1}, "Sn 5s": {"electrons_per_atom": 1.9, "centre_eV": -5.13, "lower_mark_eV": -7.6, "upper_mark_eV": -0.4}, "Sn 5p": {"electrons_per_atom": 1.6, "centre_eV": null, "lower_mark_eV": null, "upper_mark_eV": -1.2}, "Si 3p": {"electrons_per_atom": 2.3, "centre_eV": null, "lower_mark_eV": null, "upper_mark_eV": -2.9}, "Se 4p": {"electrons_per_atom": 4.8, "centre_eV": -2.17, "lower_mark_eV": -5.3, "upper_mark_eV": -0.6}}, "shares_within_0.3_eV_of_the_valence_band_top_percent": {"Se 4p": 71, "Sn 5s": 18, "Ba 5d": 5, "Sn 5p": 2, "Si 3p": 1, "the rest": 3}, "shares_within_0.3_eV_of_the_conduction_band_bottom_percent": {"Sn 5p": 48, "Se 4p": 15, "Ba 5d": 11, "Si 3p": 4, "the rest": 22}, "shares_of_the_highest_filled_state_percent": {"Se 4p": 72, "Sn 5s": 20, "Ba 5d": 3, "Si 3p": 1, "Sn 5p": 1, "the rest": 3}, "shares_of_the_lowest_empty_state_percent": {"Sn 5p": 41, "Se 4p": 19, "Ba 5d": 8, "Si 3p": 6, "the rest": 26}}, "structure": {"cell": {"a": 6.923, "b": 6.949, "c": 8.796, "beta": 108.84}, "sites": [["Ba", "2e", 0.2273, 0.25, 0.4376], ["Sn", "2e", 0.261, 0.25, 0.9738], ["Si", "2e", 0.7166, 0.25, 0.8062], ["Se", "2e", 0.9061, 0.25, 0.639], ["Se", "2e", 0.9095, 0.25, 0.0704], ["Se", "4f", 0.4918, 0.0087, 0.2456]], "relaxed_in": "r²SCAN+rVV10", "starting_structure": "a calculated one from the Alexandria database"}, "ground_state": {"method": "r²SCAN+rVV10", "program": "our DFT code", "energy_above_hull_meV_per_atom": 28, "magnetic_order": "none"}, "notes_on_the_results": {"notes": ["Part of Sn 5p lies far down, among the s bands, which pull its lower mark down to −11.4 eV, and can pull its centre too, which comes out at −3.34 eV, so neither is given as a value.", "Part of Si 3p lies far down, among the s bands, which pull its lower mark down to −12.9 eV, and can pull its centre too, which comes out at −6.25 eV, so neither is given as a value.", "The highest energy at which Ba 5p holds most of the states is −12.65 eV, with no empty range between that and the next filled states."]}, "run_times": {"this_property": ["Our DFT code, r²SCAN+rVV10 single point with density of states, 2 runs (14 atoms, 48 k-points, 504-point k-mesh for the density of states): 54 to 59 s each on 16 vCPUs (AMD EPYC).", "Of these, the runs added for the analysis of the shells (methods run: r²SCAN+rVV10) used 14 vCPU-minutes.", "Of these, the runs added for the analysis of the band edges (methods run: r²SCAN+rVV10) used 16 vCPU-minutes.", "A calculation may also rest on runs that weren't added for it."]}}